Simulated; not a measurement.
{"formula": "RbNa2CrF6", "space_group": "P2_1/c", "property": "a calculation that gave no result", "of": {"calculation": "magnetocrystalline anisotropy", "settings": {"functional": "r2SCAN", "self-consistent": false}}, "method": {"name": "magnetocrystalline anisotropy, for the crystal as relaxed in r²SCAN+U (U = 1 eV on Cr)", "program": "dft"}, "notes": ["The remaining notes are on the crystal's structure and ground state.", "In our tests on five chlorides and bromides, the gap in r²SCAN with a U was up to 1.5 eV too narrow. We have tested no fluoride, whose gap may be several eV too narrow.", "r²SCAN+U can choose the wrong magnetic order, or give one to a crystal that really has none."], "caution": "The crystal's structure or ground state is in some doubt; see the notes after the results.", "structure": {"cell": {"a": 5.859, "b": 5.91, "c": 10.191, "beta": 124.26}, "sites": [["Rb", "2a", 0, 0, 0], ["Na", "4e", 0.288, 0.0794, 0.7797], ["Cr", "2d", 0.5, 0, 0.5], ["F", "4e", 0.1373, 0.0499, 0.3094], ["F", "4e", 0.3561, 0.6258, 0.1132], ["F", "4e", 0.4707, 0.2013, 0.0585]], "relaxed_in": "r²SCAN+U (U = 1 eV on Cr)", "starting_structure": "a calculated one from the Alexandria database"}, "ground_state": {"method": "r²SCAN+U", "program": "dft", "energy_above_hull_meV_per_atom": 72, "magnetic_order": "ferromagnetic", "kind_of_order_is_decided_in_this_method": false}, "notes_on_the_results": {"notes": ["The anisotropy is not settled, since second variation comes out unstable, and self-consistent runs alone aren't made for an order of so low a symmetry. The finest k-mesh has 36 points, with a smearing of 0.05 eV. An unstable response may be the method's fault, or the calculated collinear order may be no minimum.", "The remaining notes are on the crystal's structure and ground state.", "The magnetic order is undecided, since the lowest states are too close to rank with confidence."]}, "run_times": {"this_calculation": ["r²SCAN single point with force-theorem magnetic anisotropy, stopped by an error, 3 runs (20 atoms, 36 k-points, spin-polarised): 17 to 30 s each on 16 vCPUs (AMD EPYC), summing to 64 s.", "r²SCAN single point (20 atoms, 36 k-points, spin-polarised): 20 s on 4 vCPUs (AMD EPYC).", "pymatgen, Ewald sums of magnetic dipoles: 1 s on 4 vCPUs (Intel Xeon).", "Together these used 18 vCPU-minutes."]}}